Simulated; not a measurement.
{"material": "amorphous Mg₀.₅Si₀.₅O₁.₂₉N₀.₁₄ on GaN", "family": "amorphous insulators on GaN and silicon carbide", "design": {"channel": "GaN", "host": "Mg", "guest": "Si", "share": 0.5, "nitrogen": 0.1}, "what": "one periodic stack of amorphous Mg₀.₅Si₀.₅O₁.₂₉N₀.₁₄ and GaN(0001), with two interfaces", "formula": "Ga120Mg27H18N128O78Si27", "method": "Quenched from the melt with the learned potential PET-MAD, and partly relaxed in r²SCAN with the channel's inner planes held. The barriers use this stack's line-up, HSE06 edges for the channel, and dielectric-dependent PBE0 edges for the vibrating glass. The channel is two mirrored halves, whose backs are capped with hydrogen and face each other across a gap.", "check_against_measurements": {"summary": "Barriers for holes were compared with 18 photoemission values from three groups, mostly of simple oxides on GaN. A change of insulator within one group's values was 0.63 eV off, against 1.03 eV for predicting no change, but among the metal oxides alone it was hardly better than predicting no change. Barriers for electrons failed the same check (1.6 eV off, no better than no change), and oxynitrides, the interface's own dipole and the other properties are unchecked.", "properties": {"barrier for holes": {"bar": "missed, with an error in a change of 0.63 eV, where 0.5 was allowed and predicting no change gives 1.03", "least_change_taken_as_resolved": "0.65 eV"}}, "failed": {"barrier for electrons": "an error in a change of 1.63 eV, against a bar of 0.50 and 1.60 for predicting no change"}}, "known_limit": "Against 12 measured cases on GaN and SiC, ten of this method's conduction edges were within about 0.8 eV, as often high as low. MgO's was about 3 eV too low, and that of an oxide of Al and Ti 1.5 eV too high. So a change in the barrier for electrons between insulators was no better than predicting none.", "caveats": ["By our own rule, a cell is partly crystallised if its cations' strongest Bragg peak is over half a perfect crystal's. Glassy ones have 0.15 to 0.4 of it, and some lie between.", "The hybrid's gaps of these glasses can miss those of real films by about 2 eV either way. Silica's is 9.9 eV against a measured 8.9 (Afanas'ev and Stesmans, 2000), and MgO's barriers on GaN are 2.3 eV for holes and 0.1 for electrons, against a measured 1.2 and 2.8 (Supardan and colleagues, 2019)."], "why_null": "On GaN, this method put the conduction edge about 3 eV too low for MgO, and 1.5 eV too high for an oxide of Al and Ti, so it gives no barrier for electrons for insulators like those.", "against_photoemission": "This very pair wasn't compared. In the check's MgO on GaN, the insulator's conduction edge over the channel's valence edge is 2.91 eV below one group's measured value, and the barrier for holes is 1.12 eV above one group's measured value. In the check's SiO₂ on GaN, the barrier for holes is within 0.1 eV of the median of 2 series of measurements (whose values span 1.2 eV). Nitrogen moves the valence edge, and this design may miss by another amount.", "quench_ps": 13.8, "partly_crystallised": false, "strongest_bragg_peak_of_the_cations": 0.18, "barriers_ev": {"electrons": null, "holes": 0.498}, "r2scan_gap_at_one_k_point_ev": 1.03, "largest_force_left_ev_angstrom": 0.068, "structure_from_learned_potential": {"lattice_angstrom": [[9.567, 5.524, 0.0], [-9.567, 5.524, 0.0], [0.0, 0.0, 48.058]], "sites_fractional": [["Ga", 0.9984, 0.5087, 0.5818], ["Ga", 0.1666, 0.8364, 0.584], ["Ga", 0.0046, 0.0051, 0.5856], ["Ga", 0.1682, 0.336, 0.5848], ["Ga", 0.3311, 0.6627, 0.5828], ["Ga", 0.3376, 0.1687, 0.5815], ["Ga", 0.4984, 0.4963, 0.5801], ["Ga", 0.6619, 0.83, 0.5838], ["Ga", 0.5028, 0.9998, 0.5826], ["Ga", 0.6706, 0.3405, 0.5848], ["Ga", 0.8324, 0.6684, 0.5802], ["Ga", 0.8284, 0.1699, 0.5876], ["N", 0.1697, 0.6721, 0.5701], ["N", 0.3352, 0.9989, 0.57], ["N", 0.1674, 0.1701, 0.5707], ["N", 0.3306, 0.4974, 0.5696], ["N", 0.4972, 0.8291, 0.5699], ["N", 0.5021, 0.3316, 0.569], ["N", 0.666, 0.6682, 0.5686], ["N", 0.8336, 0.0028, 0.5739], ["N", 0.6684, 0.1706, 0.571], ["N", 0.832, 0.503, 0.5679], ["N", 0.0002, 0.8383, 0.5708], ["N", 0.9979, 0.3354, 0.573], ["Ga", 0.1674, 0.6679, 0.5295], ["Ga", 0.3338, 0.9994, 0.5295], ["Ga", 0.1666, 0.1673, 0.5298], ["Ga", 0.3324, 0.4994, 0.5292], ["Ga", 0.4996, 0.8325, 0.5295], ["Ga", 0.501, 0.3327, 0.529], ["Ga", 0.6667, 0.6673, 0.5287], ["Ga", 0.8336, 0.0008, 0.531], ["Ga", 0.6676, 0.1679, 0.5303], ["Ga", 0.8323, 0.4995, 0.5285], ["Ga", 0.0006, 0.8346, 0.5297], ["Ga", 0.9991, 0.3329, 0.5307], ["N", 0.0, 0.5, 0.5165], ["N", 0.1667, 0.8333, 0.5165], ["N", 0.0, 0.0, 0.5165], ["N", 0.1667, 0.3333, 0.5165], ["N", 0.3333, 0.6667, 0.5165], ["N", 0.3333, 0.1667, 0.5165], ["N", 0.5, 0.5, 0.5165], ["N", 0.6667, 0.8333, 0.5165], ["N", 0.5, 0.0, 0.5165], ["N", 0.6667, 0.3333, 0.5165], ["N", 0.8333, 0.6667, 0.5165], ["N", 0.8333, 0.1667, 0.5165], ["Ga", 0.0, 0.5, 0.4757], ["Ga", 0.1667, 0.8333, 0.4757], ["Ga", 0.0, 0.0, 0.4757], ["Ga", 0.1667, 0.3333, 0.4757], ["Ga", 0.3333, 0.6667, 0.4757], ["Ga", 0.3333, 0.1667, 0.4757], ["Ga", 0.5, 0.5, 0.4757], ["Ga", 0.6667, 0.8333, 0.4757], ["Ga", 0.5, 0.0, 0.4757], ["Ga", 0.6667, 0.3333, 0.4757], ["Ga", 0.8333, 0.6667, 0.4757], ["Ga", 0.8333, 0.1667, 0.4757], ["N", 0.1667, 0.6667, 0.4624], ["N", 0.3333, 1.0, 0.4624], ["N", 0.1667, 0.1667, 0.4624], ["N", 0.3333, 0.5, 0.4624], ["N", 0.5, 0.8333, 0.4624], ["N", 0.5, 0.3333, 0.4624], ["N", 0.6667, 0.6667, 0.4624], ["N", 0.8333, 1.0, 0.4624], ["N", 0.6667, 0.1667, 0.4624], ["N", 0.8333, 0.5, 0.4624], ["N", 0.0, 0.8333, 0.4624], ["N", 1.0, 0.3333, 0.4624], ["Ga", 0.1667, 0.6667, 0.4217], ["Ga", 0.3333, 1.0, 0.4217], ["Ga", 0.1667, 0.1667, 0.4217], ["Ga", 0.3333, 0.5, 0.4217], ["Ga", 0.5, 0.8333, 0.4217], ["Ga", 0.5, 0.3333, 0.4217], ["Ga", 0.6667, 0.6667, 0.4217], ["Ga", 0.8333, 1.0, 0.4217], ["Ga", 0.6667, 0.1667, 0.4217], ["Ga", 0.8333, 0.5, 0.4217], ["Ga", 0.0, 0.8333, 0.4217], ["Ga", 1.0, 0.3333, 0.4217], ["N", 0.0, 0.5, 0.4084], ["N", 0.1667, 0.8333, 0.4084], ["N", 0.0, 0.0, 0.4084], ["N", 0.1667, 0.3333, 0.4084], ["N", 0.3333, 0.6667, 0.4084], ["N", 0.3333, 0.1667, 0.4084], ["N", 0.5, 0.5, 0.4084], ["N", 0.6667, 0.8333, 0.4084], ["N", 0.5, 0.0, 0.4084], ["N", 0.6667, 0.3333, 0.4084], ["N", 0.8333, 0.6667, 0.4084], ["N", 0.8333, 0.1667, 0.4084], ["Ga", 0.0, 0.5, 0.3677], ["Ga", 0.1667, 0.8333, 0.3677], ["Ga", 0.0, 0.0, 0.3677], ["Ga", 0.1667, 0.3333, 0.3677], ["Ga", 0.3333, 0.6667, 0.3677], ["Ga", 0.3333, 0.1667, 0.3677], ["Ga", 0.5, 0.5, 0.3677], ["Ga", 0.6667, 0.8333, 0.3677], ["Ga", 0.5, 0.0, 0.3677], ["Ga", 0.6667, 0.3333, 0.3677], ["Ga", 0.8333, 0.6667, 0.3677], ["Ga", 0.8333, 0.1667, 0.3677], ["N", 0.1667, 0.6667, 0.3543], ["N", 0.3333, 1.0, 0.3543], ["N", 0.1667, 0.1667, 0.3543], ["N", 0.3333, 0.5, 0.3543], ["N", 0.5, 0.8333, 0.3543], ["N", 0.5, 0.3333, 0.3543], ["N", 0.6667, 0.6667, 0.3543], ["N", 0.8333, 1.0, 0.3543], ["N", 0.6667, 0.1667, 0.3543], ["N", 0.8333, 0.5, 0.3543], ["N", 0.0, 0.8333, 0.3543], ["N", 1.0, 0.3333, 0.3543], ["H", 0.3333, 1.0, 0.3331], ["H", 0.1667, 0.1667, 0.3331], ["H", 0.3333, 0.5, 0.3331], ["H", 0.5, 0.8333, 0.3331], ["H", 0.6667, 0.6667, 0.3331], ["H", 0.6667, 0.1667, 0.3331], ["H", 0.8333, 0.5, 0.3331], ["H", 0.0, 0.8333, 0.3331], ["H", 1.0, 0.3333, 0.3331], ["Ga", 0.9963, 0.4966, 0.0021], ["Ga", 0.1622, 0.845, 0.0014], ["Ga", 0.0054, 0.9921, 0.0037], ["Ga", 0.1647, 0.3354, 0.0026], ["Ga", 0.3348, 0.6734, 0.9976], ["Ga", 0.3359, 0.1733, 0.0026], ["Ga", 0.5018, 0.5027, 0.9981], ["Ga", 0.6693, 0.835, 0.9994], ["Ga", 0.5082, 0.004, 0.9959], ["Ga", 0.6677, 0.3351, 0.9989], ["Ga", 0.8348, 0.6641, 0.0022], ["Ga", 0.8344, 0.1668, 0.0002], ["N", 0.1662, 0.6729, 0.0109], ["N", 0.3388, 0.003, 0.012], ["N", 0.1655, 0.1681, 0.0143], ["N", 0.3338, 0.505, 0.012], ["N", 0.5005, 0.8351, 0.0121], ["N", 0.5029, 0.3385, 0.0135], ["N", 0.6679, 0.6679, 0.0124], ["N", 0.8397, 0.0006, 0.0132], ["N", 0.6689, 0.169, 0.0131], ["N", 0.8307, 0.4969, 0.0147], ["N", 0.9943, 0.8254, 0.0174], ["N", 0.9986, 0.3333, 0.0146], ["Ga", 0.1673, 0.6677, 0.0534], ["Ga", 0.3356, 0.0003, 0.0536], ["Ga", 0.1666, 0.167, 0.055], ["Ga", 0.3347, 0.5018, 0.0535], ["Ga", 0.5, 0.8342, 0.0531], ["Ga", 0.5018, 0.3351, 0.054], ["Ga", 0.6666, 0.667, 0.0536], ["Ga", 0.8336, 1.0, 0.0541], ["Ga", 0.6664, 0.167, 0.0535], ["Ga", 0.8322, 0.4989, 0.0547], ["Ga", 0.9992, 0.8318, 0.0564], ["Ga", 0.9989, 0.3326, 0.0549], ["N", 0.0, 0.5, 0.0674], ["N", 0.1667, 0.8333, 0.0674], ["N", 0.0, 0.0, 0.0674], ["N", 0.1667, 0.3333, 0.0674], ["N", 0.3333, 0.6667, 0.0674], ["N", 0.3333, 0.1667, 0.0674], ["N", 0.5, 0.5, 0.0674], ["N", 0.6667, 0.8333, 0.0674], ["N", 0.5, 0.0, 0.0674], ["N", 0.6667, 0.3333, 0.0674], ["N", 0.8333, 0.6667, 0.0674], ["N", 0.8333, 0.1667, 0.0674], ["Ga", 0.0, 0.5, 0.1081], ["Ga", 0.1667, 0.8333, 0.1081], ["Ga", 0.0, 0.0, 0.1081], ["Ga", 0.1667, 0.3333, 0.1081], ["Ga", 0.3333, 0.6667, 0.1081], ["Ga", 0.3333, 0.1667, 0.1081], ["Ga", 0.5, 0.5, 0.1081], ["Ga", 0.6667, 0.8333, 0.1081], ["Ga", 0.5, 0.0, 0.1081], ["Ga", 0.6667, 0.3333, 0.1081], ["Ga", 0.8333, 0.6667, 0.1081], ["Ga", 0.8333, 0.1667, 0.1081], ["N", 0.1667, 0.6667, 0.1214], ["N", 0.3333, 1.0, 0.1214], ["N", 0.1667, 0.1667, 0.1214], ["N", 0.3333, 0.5, 0.1214], ["N", 0.5, 0.8333, 0.1214], ["N", 0.5, 0.3333, 0.1214], ["N", 0.6667, 0.6667, 0.1214], ["N", 0.8333, 1.0, 0.1214], ["N", 0.6667, 0.1667, 0.1214], ["N", 0.8333, 0.5, 0.1214], ["N", 0.0, 0.8333, 0.1214], ["N", 1.0, 0.3333, 0.1214], ["Ga", 0.1667, 0.6667, 0.1621], ["Ga", 0.3333, 1.0, 0.1621], ["Ga", 0.1667, 0.1667, 0.1621], ["Ga", 0.3333, 0.5, 0.1621], ["Ga", 0.5, 0.8333, 0.1621], ["Ga", 0.5, 0.3333, 0.1621], ["Ga", 0.6667, 0.6667, 0.1621], ["Ga", 0.8333, 1.0, 0.1621], ["Ga", 0.6667, 0.1667, 0.1621], ["Ga", 0.8333, 0.5, 0.1621], ["Ga", 0.0, 0.8333, 0.1621], ["Ga", 1.0, 0.3333, 0.1621], ["N", 0.0, 0.5, 0.1754], ["N", 0.1667, 0.8333, 0.1754], ["N", 0.0, 0.0, 0.1754], ["N", 0.1667, 0.3333, 0.1754], ["N", 0.3333, 0.6667, 0.1754], ["N", 0.3333, 0.1667, 0.1754], ["N", 0.5, 0.5, 0.1754], ["N", 0.6667, 0.8333, 0.1754], ["N", 0.5, 0.0, 0.1754], ["N", 0.6667, 0.3333, 0.1754], ["N", 0.8333, 0.6667, 0.1754], ["N", 0.8333, 0.1667, 0.1754], ["Ga", 0.0, 0.5, 0.2162], ["Ga", 0.1667, 0.8333, 0.2162], ["Ga", 0.0, 0.0, 0.2162], ["Ga", 0.1667, 0.3333, 0.2162], ["Ga", 0.3333, 0.6667, 0.2162], ["Ga", 0.3333, 0.1667, 0.2162], ["Ga", 0.5, 0.5, 0.2162], ["Ga", 0.6667, 0.8333, 0.2162], ["Ga", 0.5, 0.0, 0.2162], ["Ga", 0.6667, 0.3333, 0.2162], ["Ga", 0.8333, 0.6667, 0.2162], ["Ga", 0.8333, 0.1667, 0.2162], ["N", 0.1667, 0.6667, 0.2295], ["N", 0.3333, 1.0, 0.2295], ["N", 0.1667, 0.1667, 0.2295], ["N", 0.3333, 0.5, 0.2295], ["N", 0.5, 0.8333, 0.2295], ["N", 0.5, 0.3333, 0.2295], ["N", 0.6667, 0.6667, 0.2295], ["N", 0.8333, 1.0, 0.2295], ["N", 0.6667, 0.1667, 0.2295], ["N", 0.8333, 0.5, 0.2295], ["N", 0.0, 0.8333, 0.2295], ["N", 1.0, 0.3333, 0.2295], ["H", 0.3333, 1.0, 0.2507], ["H", 0.1667, 0.1667, 0.2507], ["H", 0.3333, 0.5, 0.2507], ["H", 0.5, 0.8333, 0.2507], ["H", 0.6667, 0.6667, 0.2507], ["H", 0.6667, 0.1667, 0.2507], ["H", 0.8333, 0.5, 0.2507], ["H", 0.0, 0.8333, 0.2507], ["H", 1.0, 0.3333, 0.2507], ["O", 0.6913, 0.857, 0.7201], ["N", 0.0517, 0.5778, 0.8339], ["Mg", 0.2679, 0.1778, 0.6989], ["Mg", 0.4376, 0.6273, 0.8079], ["Mg", 0.6025, 0.4657, 0.8293], ["N", 0.8419, 0.1612, 0.9598], ["O", 0.3087, 0.8043, 0.6633], ["O", 0.2443, 0.8025, 0.799], ["O", 0.874, 0.667, 0.9643], ["O", 0.9866, 0.5785, 0.6162], ["O", 0.08, 0.1151, 0.7837], ["O", 0.6335, 0.6101, 0.6632], ["Si", 0.2011, 0.2188, 0.8082], ["O", 0.2547, 0.8637, 0.8509], ["N", 0.9557, 0.0876, 0.7322], ["O", 0.541, 0.9782, 0.6189], ["O", 0.287, 0.8079, 0.7444], ["O", 0.2428, 0.0426, 0.9215], ["O", 0.8521, 0.7134, 0.7773], ["O", 0.5949, 0.642, 0.757], ["O", 0.5323, 0.1095, 0.8231], ["Si", 0.1953, 0.0241, 0.6343], ["O", 0.8745, 0.2212, 0.6927], ["O", 0.1919, 0.5508, 0.9143], ["O", 0.6755, 0.0578, 0.862], ["Si", 0.3916, 0.9767, 0.7342], ["Mg", 0.1143, 0.5752, 0.7358], ["O", 0.0812, 0.3683, 0.8689], ["O", 0.4686, 0.7974, 0.7837], ["Si", 0.0406, 0.0345, 0.8561], ["Mg", 0.8175, 0.8801, 0.9057], ["O", 0.3392, 0.154, 0.6199], ["Si", 0.1775, 0.062, 0.9493], ["O", 0.1061, 0.4901, 0.6587], ["O", 0.9946, 0.6468, 0.7396], ["O", 0.2282, 0.5807, 0.7677], ["Si", 0.6873, 0.1428, 0.8336], ["O", 0.7583, 0.0981, 0.8093], ["Mg", 0.1286, 0.6877, 0.648], ["O", 0.4996, 0.5103, 0.9601], ["O", 0.6872, 0.8713, 0.9621], ["Si", 0.835, 0.5244, 0.6326], ["Mg", 0.3268, 0.4814, 0.9446], ["N", 0.7747, 0.9024, 0.7755], ["Mg", 0.223, 0.3962, 0.7598], ["O", 0.3083, 0.632, 0.6214], ["O", 0.0485, 0.095, 0.9424], ["O", 0.5385, 0.322, 0.8599], ["Mg", 0.3633, 0.026, 0.7968], ["O", 0.5141, 0.4956, 0.6179], ["Mg", 0.3799, 0.1085, 0.848], ["O", 0.2314, 0.0424, 0.6664], ["O", 0.7861, 0.5069, 0.8181], ["Mg", 0.4858, 0.1746, 0.9442], ["O", 0.135, 0.7267, 0.9444], ["Si", 0.6824, 0.005, 0.9484], ["O", 0.4631, 0.0459, 0.7639], ["Mg", 0.6396, 0.5002, 0.937], ["O", 0.6604, 0.3457, 0.9604], ["Si", 0.9696, 0.6147, 0.9491], ["O", 0.7136, 0.2671, 0.901], ["Mg", 0.8632, 0.7123, 0.8196], ["O", 0.3134, 0.6553, 0.8335], ["Si", 0.2359, 0.4951, 0.6426], ["O", 0.7999, 0.6565, 0.621], ["Si", 0.6433, 0.6371, 0.6303], ["Si", 0.2606, 0.7026, 0.931], ["O", 0.8872, 0.5455, 0.92], ["N", 0.638, 0.6551, 0.8133], ["O", 0.6502, 0.9591, 0.6639], ["O", 0.9638, 0.4785, 0.9636], ["Mg", 0.1553, 0.4547, 0.8321], ["O", 0.89, 0.5468, 0.6641], ["Si", 0.4833, 0.504, 0.6783], ["Mg", 0.4662, 0.8021, 0.6466], ["O", 0.8068, 0.709, 0.7239], ["O", 0.7031, 0.9847, 0.9149], ["O", 0.0763, 0.1644, 0.8334], ["Si", 0.6535, 0.6951, 0.7256], ["Si", 0.79, 0.979, 0.7444], ["O", 0.3231, 0.1849, 0.964], ["Mg", 0.3729, 0.9829, 0.6802], ["O", 0.0569, 0.041, 0.6247], ["O", 0.8178, 0.1637, 0.6282], ["Si", 0.9336, 0.7447, 0.7464], ["O", 0.1419, 0.3394, 0.9635], ["Mg", 0.9165, 0.3916, 0.6734], ["O", 0.0058, 0.7988, 0.8944], ["Mg", 0.5336, 0.9702, 0.8925], ["Si", 0.0853, 0.0788, 0.7499], ["Si", 0.5744, 0.2634, 0.8885], ["O", 0.4538, 0.0954, 0.886], ["O", 0.9935, 0.2858, 0.9171], ["O", 0.1615, 0.8709, 0.622], ["O", 0.9357, 0.0371, 0.88], ["Si", 0.0104, 0.232, 0.7099], ["O", 0.8377, 0.5486, 0.8683], ["Si", 0.8807, 0.4827, 0.8404], ["Mg", 0.3064, 0.2187, 0.8983], ["O", 0.4877, 0.9681, 0.7104], ["Mg", 0.6763, 0.0377, 0.7022], ["O", 0.1961, 0.0764, 0.8686], ["O", 0.9525, 0.9028, 0.835], ["O", 0.0895, 0.3825, 0.727], ["Mg", 0.5157, 0.277, 0.6454], ["N", 0.6981, 0.3749, 0.6227], ["O", 0.1702, 0.3473, 0.6245], ["O", 0.7419, 0.6655, 0.9071], ["Mg", 0.0198, 0.1783, 0.6474], ["O", 0.3638, 0.5304, 0.6641], ["N", 0.265, 0.3902, 0.8031], ["Si", 0.3119, 0.7475, 0.7737], ["O", 0.3311, 0.6636, 0.9575], ["O", 0.6337, 0.7733, 0.6212], ["O", 0.5816, 0.1508, 0.6602], ["Mg", 0.8062, 0.3263, 0.9383], ["Mg", 0.8546, 0.176, 0.8821], ["O", 0.1024, 0.9415, 0.9728], ["O", 0.8095, 0.3092, 0.8435], ["O", 0.3459, 0.8259, 0.9094], ["Mg", 0.614, 0.0023, 0.7788], ["Si", 0.2123, 0.7256, 0.8319], ["O", 0.7177, 0.0733, 0.7439], ["O", 0.5105, 0.3183, 0.9138], ["Si", 0.7047, 0.7283, 0.7823], ["O", 0.1047, 0.216, 0.685], ["N", 0.5461, 0.0293, 0.957], ["O", 0.3014, 0.1501, 0.813], ["Si", 0.0057, 0.2165, 0.9469], ["O", 0.3135, 0.0422, 0.717], ["O", 0.2256, 0.2173, 0.7395], ["Mg", 0.2128, 0.9046, 0.8899], ["Si", 0.6542, 0.0758, 0.6432], ["O", 0.4399, 0.3422, 0.6775], ["O", 0.0504, 0.9159, 0.7479], ["Si", 0.872, 0.6472, 0.8954], ["Mg", 0.8939, 0.0261, 0.8072], ["O", 0.2624, 0.3659, 0.9086], ["Si", 0.1408, 0.3998, 0.8993], ["O", 0.5195, 0.5777, 0.7086]]}, "structure_after_r2scan": {"lattice_angstrom": [[9.567, 5.524, 0.0], [-9.567, 5.524, 0.0], [0.0, 0.0, 48.058]], "sites_fractional": [["Ga", 0.9985, 0.5068, 0.5822], ["Ga", 0.1671, 0.8355, 0.5841], ["Ga", 0.0052, 0.0041, 0.5861], ["Ga", 0.1686, 0.3349, 0.5853], ["Ga", 0.3314, 0.6608, 0.5832], ["Ga", 0.3381, 0.1678, 0.5819], ["Ga", 0.499, 0.4954, 0.5804], ["Ga", 0.6625, 0.8287, 0.5843], ["Ga", 0.5032, 0.9983, 0.5829], ["Ga", 0.6707, 0.3389, 0.585], ["Ga", 0.8332, 0.667, 0.5808], ["Ga", 0.8286, 0.1683, 0.5878], ["N", 0.17, 0.6708, 0.5703], ["N", 0.3359, 0.9982, 0.5701], ["N", 0.1679, 0.1692, 0.5709], ["N", 0.3308, 0.4959, 0.5697], ["N", 0.4977, 0.8274, 0.5701], ["N", 0.5021, 0.3307, 0.5691], ["N", 0.6671, 0.6673, 0.5688], ["N", 0.8341, 0.0013, 0.5739], ["N", 0.6686, 0.169, 0.571], ["N", 0.833, 0.5026, 0.568], ["N", 0.0003, 0.8372, 0.571], ["N", 0.9984, 0.3342, 0.573], ["Ga", 0.1675, 0.6679, 0.5298], ["Ga", 0.3341, 0.9995, 0.5298], ["Ga", 0.1667, 0.1674, 0.5302], ["Ga", 0.3323, 0.4992, 0.5294], ["Ga", 0.4996, 0.8323, 0.5298], ["Ga", 0.501, 0.3326, 0.5292], ["Ga", 0.6669, 0.6673, 0.529], ["Ga", 0.8337, 0.0007, 0.5313], ["Ga", 0.6676, 0.1678, 0.5305], ["Ga", 0.8324, 0.4996, 0.5288], ["Ga", 0.0003, 0.8345, 0.53], ["Ga", 0.9992, 0.3327, 0.531], ["N", 0.0, 0.5, 0.5165], ["N", 0.1667, 0.8333, 0.5165], ["N", 0.0, 0.0, 0.5165], ["N", 0.1667, 0.3333, 0.5165], ["N", 0.3333, 0.6667, 0.5165], ["N", 0.3333, 0.1667, 0.5165], ["N", 0.5, 0.5, 0.5165], ["N", 0.6667, 0.8333, 0.5165], ["N", 0.5, 0.0, 0.5165], ["N", 0.6667, 0.3333, 0.5165], ["N", 0.8333, 0.6667, 0.5165], ["N", 0.8333, 0.1667, 0.5165], ["Ga", 0.0, 0.5, 0.4757], ["Ga", 0.1667, 0.8333, 0.4757], ["Ga", 0.0, 0.0, 0.4757], ["Ga", 0.1667, 0.3333, 0.4757], ["Ga", 0.3333, 0.6667, 0.4757], ["Ga", 0.3333, 0.1667, 0.4757], ["Ga", 0.5, 0.5, 0.4757], ["Ga", 0.6667, 0.8333, 0.4757], ["Ga", 0.5, 0.0, 0.4757], ["Ga", 0.6667, 0.3333, 0.4757], ["Ga", 0.8333, 0.6667, 0.4757], ["Ga", 0.8333, 0.1667, 0.4757], ["N", 0.1667, 0.6667, 0.4624], ["N", 0.3333, 1.0, 0.4624], ["N", 0.1667, 0.1667, 0.4624], ["N", 0.3333, 0.5, 0.4624], ["N", 0.5, 0.8333, 0.4624], ["N", 0.5, 0.3333, 0.4624], ["N", 0.6667, 0.6667, 0.4624], ["N", 0.8333, 1.0, 0.4624], ["N", 0.6667, 0.1667, 0.4624], ["N", 0.8333, 0.5, 0.4624], ["N", 0.0, 0.8333, 0.4624], ["N", 1.0, 0.3333, 0.4624], ["Ga", 0.1667, 0.6667, 0.4217], ["Ga", 0.3333, 1.0, 0.4217], ["Ga", 0.1667, 0.1667, 0.4217], ["Ga", 0.3333, 0.5, 0.4217], ["Ga", 0.5, 0.8333, 0.4217], ["Ga", 0.5, 0.3333, 0.4217], ["Ga", 0.6667, 0.6667, 0.4217], ["Ga", 0.8333, 1.0, 0.4217], ["Ga", 0.6667, 0.1667, 0.4217], ["Ga", 0.8333, 0.5, 0.4217], ["Ga", 0.0, 0.8333, 0.4217], ["Ga", 1.0, 0.3333, 0.4217], ["N", 0.0, 0.5, 0.4084], ["N", 0.1667, 0.8333, 0.4084], ["N", 0.0, 0.0, 0.4084], ["N", 0.1667, 0.3333, 0.4084], ["N", 0.3333, 0.6667, 0.4084], ["N", 0.3333, 0.1667, 0.4084], ["N", 0.5, 0.5, 0.4084], ["N", 0.6667, 0.8333, 0.4084], ["N", 0.5, 0.0, 0.4084], ["N", 0.6667, 0.3333, 0.4084], ["N", 0.8333, 0.6667, 0.4084], ["N", 0.8333, 0.1667, 0.4084], ["Ga", 0.0, 0.5, 0.3677], ["Ga", 0.1667, 0.8333, 0.3677], ["Ga", 0.0, 0.0, 0.3677], ["Ga", 0.1667, 0.3333, 0.3677], ["Ga", 0.3333, 0.6667, 0.3677], ["Ga", 0.3333, 0.1667, 0.3677], ["Ga", 0.5, 0.5, 0.3677], ["Ga", 0.6667, 0.8333, 0.3677], ["Ga", 0.5, 0.0, 0.3677], ["Ga", 0.6667, 0.3333, 0.3677], ["Ga", 0.8333, 0.6667, 0.3677], ["Ga", 0.8333, 0.1667, 0.3677], ["N", 0.1667, 0.6667, 0.3543], ["N", 0.3333, 1.0, 0.3543], ["N", 0.1667, 0.1667, 0.3543], ["N", 0.3333, 0.5, 0.3543], ["N", 0.5, 0.8333, 0.3543], ["N", 0.5, 0.3333, 0.3543], ["N", 0.6667, 0.6667, 0.3543], ["N", 0.8333, 1.0, 0.3543], ["N", 0.6667, 0.1667, 0.3543], ["N", 0.8333, 0.5, 0.3543], ["N", 0.0, 0.8333, 0.3543], ["N", 1.0, 0.3333, 0.3543], ["H", 0.3333, 1.0, 0.3331], ["H", 0.1667, 0.1667, 0.3331], ["H", 0.3333, 0.5, 0.3331], ["H", 0.5, 0.8333, 0.3331], ["H", 0.6667, 0.6667, 0.3331], ["H", 0.6667, 0.1667, 0.3331], ["H", 0.8333, 0.5, 0.3331], ["H", 0.0, 0.8333, 0.3331], ["H", 1.0, 0.3333, 0.3331], ["Ga", 0.9951, 0.4956, 0.0017], ["Ga", 0.1616, 0.8441, 0.0009], ["Ga", 0.005, 0.9908, 0.0032], ["Ga", 0.1632, 0.3338, 0.0023], ["Ga", 0.3339, 0.6718, 0.9975], ["Ga", 0.3353, 0.1725, 0.0024], ["Ga", 0.5013, 0.5015, 0.9978], ["Ga", 0.6685, 0.8339, 0.9997], ["Ga", 0.5073, 0.0026, 0.9958], ["Ga", 0.6667, 0.3337, 0.9985], ["Ga", 0.8347, 0.6634, 0.0019], ["Ga", 0.8334, 0.1655, 0.9997], ["N", 0.1654, 0.6718, 0.0109], ["N", 0.3379, 0.0025, 0.0122], ["N", 0.1649, 0.1671, 0.0143], ["N", 0.3328, 0.5034, 0.0119], ["N", 0.4993, 0.8333, 0.0124], ["N", 0.5025, 0.3377, 0.0134], ["N", 0.6675, 0.6667, 0.0124], ["N", 0.8395, 0.0, 0.0133], ["N", 0.6688, 0.1682, 0.0131], ["N", 0.8298, 0.4958, 0.0146], ["N", 0.9942, 0.8248, 0.0173], ["N", 0.9975, 0.3323, 0.0145], ["Ga", 0.1672, 0.6677, 0.0531], ["Ga", 0.3355, 0.0001, 0.0534], ["Ga", 0.1664, 0.1669, 0.0548], ["Ga", 0.3345, 0.5016, 0.0532], ["Ga", 0.4996, 0.834, 0.053], ["Ga", 0.5018, 0.3351, 0.0538], ["Ga", 0.6666, 0.6668, 0.0534], ["Ga", 0.8338, 0.0001, 0.0539], ["Ga", 0.6666, 0.1671, 0.0533], ["Ga", 0.8319, 0.4988, 0.0544], ["Ga", 0.999, 0.8318, 0.0562], ["Ga", 0.9987, 0.3325, 0.0546], ["N", 0.0, 0.5, 0.0674], ["N", 0.1667, 0.8333, 0.0674], ["N", 0.0, 0.0, 0.0674], ["N", 0.1667, 0.3333, 0.0674], ["N", 0.3333, 0.6667, 0.0674], ["N", 0.3333, 0.1667, 0.0674], ["N", 0.5, 0.5, 0.0674], ["N", 0.6667, 0.8333, 0.0674], ["N", 0.5, 0.0, 0.0674], ["N", 0.6667, 0.3333, 0.0674], ["N", 0.8333, 0.6667, 0.0674], ["N", 0.8333, 0.1667, 0.0674], ["Ga", 0.0, 0.5, 0.1081], ["Ga", 0.1667, 0.8333, 0.1081], ["Ga", 0.0, 0.0, 0.1081], ["Ga", 0.1667, 0.3333, 0.1081], ["Ga", 0.3333, 0.6667, 0.1081], ["Ga", 0.3333, 0.1667, 0.1081], ["Ga", 0.5, 0.5, 0.1081], ["Ga", 0.6667, 0.8333, 0.1081], ["Ga", 0.5, 0.0, 0.1081], ["Ga", 0.6667, 0.3333, 0.1081], ["Ga", 0.8333, 0.6667, 0.1081], ["Ga", 0.8333, 0.1667, 0.1081], ["N", 0.1667, 0.6667, 0.1214], ["N", 0.3333, 1.0, 0.1214], ["N", 0.1667, 0.1667, 0.1214], ["N", 0.3333, 0.5, 0.1214], ["N", 0.5, 0.8333, 0.1214], ["N", 0.5, 0.3333, 0.1214], ["N", 0.6667, 0.6667, 0.1214], ["N", 0.8333, 1.0, 0.1214], ["N", 0.6667, 0.1667, 0.1214], ["N", 0.8333, 0.5, 0.1214], ["N", 0.0, 0.8333, 0.1214], ["N", 1.0, 0.3333, 0.1214], ["Ga", 0.1667, 0.6667, 0.1621], ["Ga", 0.3333, 1.0, 0.1621], ["Ga", 0.1667, 0.1667, 0.1621], ["Ga", 0.3333, 0.5, 0.1621], ["Ga", 0.5, 0.8333, 0.1621], ["Ga", 0.5, 0.3333, 0.1621], ["Ga", 0.6667, 0.6667, 0.1621], ["Ga", 0.8333, 1.0, 0.1621], ["Ga", 0.6667, 0.1667, 0.1621], ["Ga", 0.8333, 0.5, 0.1621], ["Ga", 0.0, 0.8333, 0.1621], ["Ga", 1.0, 0.3333, 0.1621], ["N", 0.0, 0.5, 0.1754], ["N", 0.1667, 0.8333, 0.1754], ["N", 0.0, 0.0, 0.1754], ["N", 0.1667, 0.3333, 0.1754], ["N", 0.3333, 0.6667, 0.1754], ["N", 0.3333, 0.1667, 0.1754], ["N", 0.5, 0.5, 0.1754], ["N", 0.6667, 0.8333, 0.1754], ["N", 0.5, 0.0, 0.1754], ["N", 0.6667, 0.3333, 0.1754], ["N", 0.8333, 0.6667, 0.1754], ["N", 0.8333, 0.1667, 0.1754], ["Ga", 0.0, 0.5, 0.2162], ["Ga", 0.1667, 0.8333, 0.2162], ["Ga", 0.0, 0.0, 0.2162], ["Ga", 0.1667, 0.3333, 0.2162], ["Ga", 0.3333, 0.6667, 0.2162], ["Ga", 0.3333, 0.1667, 0.2162], ["Ga", 0.5, 0.5, 0.2162], ["Ga", 0.6667, 0.8333, 0.2162], ["Ga", 0.5, 0.0, 0.2162], ["Ga", 0.6667, 0.3333, 0.2162], ["Ga", 0.8333, 0.6667, 0.2162], ["Ga", 0.8333, 0.1667, 0.2162], ["N", 0.1667, 0.6667, 0.2295], ["N", 0.3333, 1.0, 0.2295], ["N", 0.1667, 0.1667, 0.2295], ["N", 0.3333, 0.5, 0.2295], ["N", 0.5, 0.8333, 0.2295], ["N", 0.5, 0.3333, 0.2295], ["N", 0.6667, 0.6667, 0.2295], ["N", 0.8333, 1.0, 0.2295], ["N", 0.6667, 0.1667, 0.2295], ["N", 0.8333, 0.5, 0.2295], ["N", 0.0, 0.8333, 0.2295], ["N", 1.0, 0.3333, 0.2295], ["H", 0.3333, 1.0, 0.2507], ["H", 0.1667, 0.1667, 0.2507], ["H", 0.3333, 0.5, 0.2507], ["H", 0.5, 0.8333, 0.2507], ["H", 0.6667, 0.6667, 0.2507], ["H", 0.6667, 0.1667, 0.2507], ["H", 0.8333, 0.5, 0.2507], ["H", 0.0, 0.8333, 0.2507], ["H", 1.0, 0.3333, 0.2507], ["O", 0.6934, 0.8485, 0.7204], ["N", 0.0517, 0.5721, 0.8338], ["Mg", 0.2694, 0.1701, 0.6998], ["Mg", 0.4411, 0.6218, 0.8093], ["Mg", 0.5978, 0.4535, 0.8281], ["N", 0.8391, 0.1562, 0.9595], ["O", 0.3132, 0.8034, 0.6621], ["O", 0.247, 0.7966, 0.7995], ["O", 0.8756, 0.6664, 0.9644], ["O", 0.987, 0.5733, 0.6168], ["O", 0.0801, 0.1083, 0.784], ["O", 0.6346, 0.6052, 0.6635], ["Si", 0.2004, 0.2096, 0.8087], ["O", 0.2568, 0.8581, 0.8514], ["N", 0.9585, 0.0805, 0.7322], ["O", 0.5455, 0.9762, 0.6188], ["O", 0.2884, 0.7937, 0.7447], ["O", 0.2448, 0.0401, 0.9218], ["O", 0.8525, 0.7078, 0.7783], ["O", 0.5964, 0.6344, 0.7578], ["O", 0.5325, 0.1037, 0.8233], ["Si", 0.1966, 0.0221, 0.6347], ["O", 0.8808, 0.2171, 0.6926], ["O", 0.19, 0.5463, 0.9143], ["O", 0.6764, 0.0521, 0.862], ["Si", 0.3914, 0.9626, 0.7343], ["Mg", 0.1141, 0.5656, 0.7383], ["O", 0.0794, 0.3625, 0.8687], ["O", 0.4704, 0.7883, 0.7845], ["Si", 0.038, 0.0261, 0.8564], ["Mg", 0.8044, 0.8719, 0.9035], ["O", 0.3404, 0.1517, 0.6201], ["Si", 0.1775, 0.0605, 0.9491], ["O", 0.1108, 0.4919, 0.6595], ["O", 0.9942, 0.6375, 0.7412], ["O", 0.2275, 0.5703, 0.7699], ["Si", 0.6869, 0.1365, 0.8336], ["O", 0.7597, 0.0939, 0.8094], ["Mg", 0.1319, 0.6868, 0.648], ["O", 0.4972, 0.5063, 0.96], ["O", 0.6831, 0.8663, 0.9626], ["Si", 0.8349, 0.518, 0.6331], ["Mg", 0.324, 0.4763, 0.9443], ["N", 0.7736, 0.8964, 0.7757], ["Mg", 0.226, 0.3869, 0.761], ["O", 0.3116, 0.6282, 0.6215], ["O", 0.0495, 0.0942, 0.9425], ["O", 0.5359, 0.3144, 0.8596], ["Mg", 0.3657, 0.0202, 0.7965], ["O", 0.5149, 0.4944, 0.618], ["Mg", 0.3757, 0.0954, 0.848], ["O", 0.2343, 0.0386, 0.6666], ["O", 0.7828, 0.4936, 0.8179], ["Mg", 0.4817, 0.1678, 0.9433], ["O", 0.1335, 0.722, 0.9445], ["Si", 0.6777, 0.9981, 0.9483], ["O", 0.4644, 0.0326, 0.7638], ["Mg", 0.6336, 0.4925, 0.936], ["O", 0.657, 0.3412, 0.9601], ["Si", 0.9676, 0.6111, 0.9487], ["O", 0.7107, 0.263, 0.901], ["Mg", 0.86, 0.7017, 0.8206], ["O", 0.3138, 0.6493, 0.8342], ["Si", 0.2382, 0.493, 0.6432], ["O", 0.8005, 0.6515, 0.6213], ["Si", 0.6447, 0.6337, 0.6308], ["Si", 0.2585, 0.6976, 0.931], ["O", 0.8834, 0.5402, 0.92], ["N", 0.64, 0.6493, 0.8142], ["O", 0.6554, 0.9572, 0.6638], ["O", 0.9603, 0.4745, 0.9635], ["Mg", 0.1557, 0.449, 0.8315], ["O", 0.8873, 0.5401, 0.6647], ["Si", 0.4851, 0.4987, 0.679], ["Mg", 0.4714, 0.7997, 0.647], ["O", 0.8077, 0.6989, 0.7246], ["O", 0.6939, 0.9727, 0.9151], ["O", 0.0736, 0.1549, 0.8336], ["Si", 0.6554, 0.6872, 0.7265], ["Si", 0.7921, 0.9722, 0.7445], ["O", 0.3223, 0.1836, 0.964], ["Mg", 0.3742, 0.9767, 0.6806], ["O", 0.0589, 0.0402, 0.625], ["O", 0.8196, 0.1601, 0.6279], ["Si", 0.9336, 0.7366, 0.7476], ["O", 0.1385, 0.3369, 0.9635], ["Mg", 0.9259, 0.3963, 0.6766], ["O", 0.0071, 0.7915, 0.8949], ["Mg", 0.5324, 0.9638, 0.8919], ["Si", 0.0862, 0.0705, 0.7504], ["Si", 0.5715, 0.2573, 0.8881], ["O", 0.452, 0.0887, 0.8862], ["O", 0.9921, 0.2822, 0.9169], ["O", 0.1617, 0.8691, 0.6219], ["O", 0.9336, 0.0326, 0.8799], ["Si", 0.0149, 0.2261, 0.7105], ["O", 0.8382, 0.5447, 0.8679], ["Si", 0.881, 0.4759, 0.8403], ["Mg", 0.3043, 0.2145, 0.8976], ["O", 0.4873, 0.9551, 0.7102], ["Mg", 0.6784, 0.0331, 0.7024], ["O", 0.1931, 0.0682, 0.869], ["O", 0.9506, 0.8928, 0.8359], ["O", 0.0927, 0.3763, 0.7277], ["Mg", 0.5166, 0.2711, 0.6462], ["N", 0.6977, 0.3699, 0.6228], ["O", 0.1691, 0.3451, 0.6249], ["O", 0.7397, 0.6602, 0.9063], ["Mg", 0.0181, 0.1745, 0.6488], ["O", 0.3661, 0.5258, 0.6644], ["N", 0.2679, 0.3817, 0.8041], ["Si", 0.3135, 0.7382, 0.7748], ["O", 0.3287, 0.6587, 0.9577], ["O", 0.6365, 0.7707, 0.6216], ["O", 0.5828, 0.1457, 0.6605], ["Mg", 0.8036, 0.3224, 0.9378], ["Mg", 0.8628, 0.1827, 0.8791], ["O", 0.1031, 0.9401, 0.9727], ["O", 0.8119, 0.3018, 0.8443], ["O", 0.3453, 0.8208, 0.9097], ["Mg", 0.6178, 0.9918, 0.7788], ["Si", 0.2125, 0.7194, 0.8323], ["O", 0.7205, 0.0672, 0.7436], ["O", 0.5066, 0.3125, 0.9133], ["Si", 0.7053, 0.7227, 0.7831], ["O", 0.1106, 0.2127, 0.6856], ["N", 0.5434, 0.0255, 0.9573], ["O", 0.298, 0.1379, 0.8134], ["Si", 0.0034, 0.2131, 0.9466], ["O", 0.3132, 0.0298, 0.7175], ["O", 0.2278, 0.2087, 0.74], ["Mg", 0.2123, 0.8992, 0.89], ["Si", 0.6576, 0.0736, 0.6433], ["O", 0.4427, 0.3374, 0.6777], ["O", 0.051, 0.9074, 0.7486], ["Si", 0.8708, 0.6421, 0.895], ["Mg", 0.8938, 0.0197, 0.8074], ["O", 0.2601, 0.3608, 0.9086], ["Si", 0.1392, 0.3954, 0.8991], ["O", 0.521, 0.5704, 0.7093]]}, "definitions": "The barrier for holes is the channel's valence edge less the insulator's, and that for electrons is the insulator's conduction edge less the channel's. By our own rule, the glass's valence edge passes over one filled level for every 20 anions, which in oxides usually puts it 0.2 to 0.7 eV under the highest, and with nitrogen can put it further. Its conduction edge passes over up to as many empty levels that are spread over fewer than ten atoms.", "run_times": ["r²SCAN and HSE06 on the channel's crystal (4 atoms): 11 s on 16 vCPUs (Intel Xeon).", "melt, quench and vibrations of the glass with PET-MAD, 6 runs (126 atoms): 2,773 to 2,915 s each on 4 vCPUs (AMD EPYC).", "r²SCAN relaxation of the glass in the DFT code, 6 runs (126 atoms): 111 to 414 s each on 16 vCPUs (AMD EPYC).", "levels of the glass in the DFT code, once with HSE06 and twice with dielectric-dependent PBE0, 6 runs (126 atoms): 285 to 457 s each on 16 vCPUs (AMD EPYC).", "melt and quench of the insulator on the channel with PET-MAD, 10 runs (308 atoms): 1,350 to 2,013 s each on 16 vCPUs (AMD EPYC).", "r²SCAN relaxation of the stack in the DFT code, 10 runs (398 atoms): 383 to 1,468 s each on 16 vCPUs (Intel Xeon)."]}